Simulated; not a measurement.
{"property": "migration barrier of a dopant or an impurity", "host": "Ti", "host_structure": "hcp", "guest": "Ta", "defect": "Ta on a site of Ti, paired with a vacancy of Ti", "definition": "The highest point of the lowest path that was found on which the guest can travel without end in at least one direction, counted from the defect's lowest form (a form is a relaxed local minimum). As for diffusion in equilibrium, the path needn't pass through that form, though a guest that starts there has to get out of it first. Only paths on which the vacancy stays within 4.2 Å of the guest's site count, so the path has any way that the vacancy needs round the guest as well as their exchange. It leaves out the energy to form the vacancy.", "method": "Plane-wave PAW DFT in our DFT code, on the host's r²SCAN lattice, with the supercell fixed and all atoms free. Forms were relaxed from many starts and joined by climbing-image elastic bands, in r²SCAN at 420 eV, in 96 sites with 2×2×2 k-points. In all it took 10 relaxations and 18 bands in r²SCAN. r²SCAN's barrier is from single points on the deciding structures, at 520 eV with 4×4×3 k-points. It has no spin polarisation. There is no zero-point, thermal, spin–orbit or added dispersion term.", "known_errors": "r²SCAN missed 10 measured activation energies of solutes in Cu and Al by 0.23 eV on average (at worst 0.56 too low). No other host was checked. The search can miss a lower form or path. A second one, with other random starts and twice the effort, moved 3 of 97 barriers by over 0.1 eV. VASP, on the same structures, came within 0.02 eV of 18 r²SCAN barriers of closed-shell defects in hosts with a gap, on average, and 0.11 at worst.", "migration_barrier_eV": {"r2SCAN": 0.59}, "r2SCAN_barrier_is_for_travel": "in all three dimensions, to within about 0.05 eV", "highest_hop_in_which_the_guest_moves": {"top_over_the_lowest_form_eV": {"r2SCAN": 0.59}, "top_over_its_own_lower_end_in_r2SCAN_as_relaxed_eV": 0.57}, "diffusion_by_thermal_vacancies": {"about": "The activation energy is the formation energy, less the binding (positive if they attract), plus the migration barrier, all in r²SCAN.", "r2SCAN_vacancy_formation_eV": 2.34, "r2SCAN_binding_of_the_lowest_pair_eV": 0.07, "r2SCAN_activation_energy_eV": 2.87}, "directions": {"about": "These are r²SCAN's as relaxed, and those by extent count from form A. Directions and planes are in the conventional cell, and stand for their equivalents, which together may span more dimensions than one path does. All but the lowest had a lighter search, and so are upper bounds.", "r2SCAN_barriers_by_extent_of_travel_eV": {"within the (0 0 1) plane": 0.58, "in all three dimensions": 0.59}}, "path": {"about": "Structures and energies here are r²SCAN's as relaxed, before the final single points, and energies count from form A. A letter stands for all of a form's copies by symmetry, and a hop may be taken either way. Up to five of the lowest forms are listed, with those on the path. Other atoms than those named may lie well off their sites.", "forms": {"A": {"r2SCAN_energy_eV": 0.0, "is": "Ta on a site of Ti, with a site of Ti empty 2.9 Å from its own. Nearest to the guest are 11 Ti at 2.86 to 2.99 Å."}, "B": {"r2SCAN_energy_eV": 0.0, "is": "Ta on a site of Ti, with a site of Ti empty 4.1 Å from its own. Nearest to the guest are 12 Ti at 2.86 to 2.95 Å."}, "C": {"r2SCAN_energy_eV": 0.02, "is": "Ta on a site of Ti, with a site of Ti empty 2.9 Å from its own. Nearest to the guest are 11 Ti at 2.84 to 2.95 Å."}}, "hops": [{"hop": 1, "between": ["C", "A"], "largest_moves": "Ti by 2.8 Å", "r2SCAN_energies_along_it_eV": [0.02, 0.11, 0.28, 0.47, 0.56, 0.43, 0.12, 0.0]}, {"hop": 2, "between": ["C", "C"], "largest_moves": "Ta by 2.8 Å", "r2SCAN_energies_along_it_eV": [0.02, 0.12, 0.34, 0.51, 0.59, 0.48, 0.18, 0.02], "is_the_highest": true}], "a_sequence_of_hops_that_repeats": [1, 2, 1], "at_the_highest_saddle": "Nearest to the guest are 4 Ti at 2.68 Å and 4 Ti at 3.18 Å."}, "r2SCAN_as_relaxed_by_sites_in_the_supercell_eV": {"96": 0.58}, "structures": {"about": "The cells are the host's r²SCAN ones. The atoms are those within 4.5 Å of the guest, in Å from it, as r²SCAN relaxed them. The saddle needn't lie beside the lowest form.", "space_group": "P6_3/mmc (194)", "conventional_cell_ang": [[2.935, 0.0, 0.0], [-1.468, 2.542, 0.0], [0.0, 0.0, 4.639]], "supercell_ang": [[11.742, 0.0, 0.0], [-5.871, 10.168, 0.0], [0.0, 0.0, 13.918]], "lowest_form": ["Ta 0.00 0.00 0.00", "Ti -2.86 0.01 0.00", "Ti 0.01 1.73 -2.28", "Ti 0.01 1.73 2.28", "Ti -1.44 -0.80 -2.35", "Ti -1.44 -0.80 2.35", "Ti -1.45 -2.49 0.00", "Ti 1.48 -0.80 2.33", "Ti 1.48 -0.80 -2.33", "Ti 1.50 -2.51 0.00", "Ti 2.94 0.04 0.00", "Ti 1.45 2.62 0.00", "Ti 0.02 -3.35 2.32", "Ti 0.02 -3.35 -2.32", "Ti -2.92 1.75 -2.27", "Ti -2.92 1.75 2.27", "Ti 2.95 1.74 -2.31", "Ti 2.95 1.74 2.31"], "highest_saddle": ["Ta 0.00 0.00 0.00", "Ti 0.77 -2.23 -1.26", "Ti -0.77 2.23 1.26", "Ti 2.32 0.45 -1.26", "Ti -2.32 -0.45 1.26", "Ti 2.09 2.11 1.14", "Ti -0.78 -2.86 1.14", "Ti 0.78 2.86 -1.14", "Ti -2.09 -2.11 -1.14", "Ti 0.73 -0.42 -3.38", "Ti -0.73 0.42 3.38", "Ti 3.60 -0.44 1.12", "Ti 2.18 -2.90 1.13", "Ti -3.60 0.44 -1.13", "Ti -2.18 2.90 -1.13", "Ti 2.14 0.42 3.42", "Ti 0.70 -2.07 3.42", "Ti -2.14 -0.42 -3.42", "Ti -0.70 2.07 -3.42", "Ti 3.72 -2.15 -1.19", "Ti -3.72 2.15 1.19"]}, "warnings_in_any_run_including_those_set_aside": {"cutoff_below_recommended": "The cutoff of 420 eV is below the recommended 500 eV.", "neb_end_point": "The first end point is at least 0.010 eV higher than another geometry on the same side of the energy maximum, so the barrier from this end point is underestimated."}, "run_times": ["a stretch of the search, which is many r²SCAN relaxations and elastic bands, in our DFT code, 4 runs (95 atoms): 1,303 to 6,765 s each on 16 vCPUs (AMD EPYC).", "r²SCAN single point, at the higher cutoff and on the finer mesh, in our DFT code, 7 runs (95 atoms): 260 to 398 s each on 16 vCPUs (AMD EPYC).", "r²SCAN relaxation and single point of a cell without the pair, in our DFT code, 3 runs (95 to 96 atoms): 350 to 475 s each on 16 vCPUs (AMD EPYC)."]}